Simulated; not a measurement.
{"step": "Ta(CH3CH(CH2)CH3)I4* + H* → TaI4* + CH3CH(CH3)CH3*", "abbreviations": {"CH3CH(CH2)CH3": "isobutyl, C4H9"}, "face": "Al₃Ta(110)", "about": "Part of a network of reactions for the thermal atomic layer deposition of Al3Ta on itself. The slab was cut from the crystal at rev-vdW-DF2's lattice (a = 3.846, c = 8.550 Å), and is 8.1 Å thick, with its lowest 57% of atoms held and Al outermost. In rev-vdW-DF2 it had the lowest surface energy of 23 endings of 9 low-index faces that aren't polar, each in its smallest cell, at chemical potentials midway between those of the film's equilibria with its two neighbouring solids. In rev-vdW-DF2's tests of this slab with Cl, CO and an adatom, a finer k-mesh than the energies' moved an energy of adsorption by up to 0.01 eV (0.7%), a wider cell (where the site was the same) by 0.01 eV (0.6%), and more held layers by 0.04 eV (2.3%), where the percentages are of those energies' mean size.", "method": "Plane-wave PAW DFT in our DFT code. rev-vdW-DF2 made the structures and vibrations, from starts that learned potentials proposed, and r²SCAN+rVV10, optB88-vdW and RPBE are single points on those structures. optB88-vdW is close kin to rev-vdW-DF2, so their agreement shows little, and RPBE has no dispersion, so it binds large fragments too weakly. A star marks what is adsorbed. Each fragment is alone in its cell on a clean face, where a film that grows is crowded and rough. Energies are electronic, with no zero-point energy unless they say so. The slab is Al66Ta18, with its lowest 48 atoms held, in a cell of 1.40 nm² by 27.5 Å, with a dipole correction. Its k-mesh is 2×2 shifted for structures and 3×3 for energies, which are extrapolated from a Gaussian smearing of 0.2 eV. Each energy had a search for lower electronic states. rev-vdW-DF2's also tested for a magnet, and the other methods have spin only where it found one. Wavenumbers are with the slab held still, so by the reduced mass the stretch of a bond to one of its atoms is too low, by up to about half where that atom is much the lighter. Reactants and products are each at their lowest found, and apart, from runs that aren't among those timed here. Atoms count as bonded within 1.22 times the sum of their covalent radii plus 0.1 Å, and hollows of different stacking aren't told apart.", "search": "The learned potential PET-MAD began 18 scans and 40 guesses with the bonds half made, and refined the lowest, which it also tried at 24 other places. Another learned potential climbed from 32 copies of the lowest tops. DFT tried 4 of the lowest paths, and a lower one may exist. Moves between sites and conformers are taken to be faster than the step. One calculator jumped between all these structures, which is the likely cause of any warning on its trajectory's energy.", "known_errors": ["Against 15 barriers of small molecules on Ru, Rh, Ir and NiAl, derived from measurements (three are those of functionals that match molecular beams, one of them RPBE), the mean absolute error was 0.41 eV (46% of the mean size) in rev-vdW-DF2, 0.50 (55%) in r²SCAN+rVV10, 0.35 (39%) in optB88-vdW and 0.16 (18%) in RPBE. On average rev-vdW-DF2 put the 7 from the gas 0.56 eV (77%) too low, the 5 splittings on the surface 0.29 eV (31%) too low and the 3 recombinations 0.28 eV (22%) too high. In rev-vdW-DF2, 29 differences between them of over 0.2 eV (0.87 on average) were 58% off, and 86% had the right sign. So rev-vdW-DF2 missed our pass mark (0.2 eV and 25%, with differences under 50% off and 85% right in sign). RPBE met it. Trends between faces are barely tested. No measured case had a halogen, a precursor or a large ligand, or was on Mo or a silicide.", "In all 26 whole reactions that were checked against tabulated enthalpies (of metal halides, carbonyls and RuO₄), all four methods put the way from the gaseous precursor to the film too far uphill, by a mean 1.6 to 1.9 eV a molecule (47% to 57% of the mean size). Their spread doesn't show this error, and how it's shared among the steps is unknown.", "A random 162 steps were searched again on PET-MAD alone, about three times as hard and from another seed. In rev-vdW-DF2 its top was over 0.1 eV lower (about 14% of a typical barrier) in 24, and that much higher in 11. Only 10 of the lower ones were converged saddles that lead to the products, and those were at most 0.5 eV lower.", "As a test of the program alone, VASP made r²SCAN+rVV10 single points on the same structures for 1099 steps of smaller fragments without spin. Its barriers differed from our DFT code's by a mean 0.004 eV (0.6% of their mean size), and by at most 0.03."], "outcome": "The top is a saddle that was converged on DFT's forces, with a negative curvature along its mode. DFT relaxations from its two sides gave the structures before and after it. Those could stop at 0.05 eV/Å, so either may be a shelf and no true minimum.", "top_above_the_reactants_eV": {"r²SCAN+rVV10": 0.48, "optB88-vdW": 0.41, "RPBE": 0.3}, "reaction_energy_eV": {"rev-vdW-DF2": -1.7, "r²SCAN+rVV10": -1.77, "optB88-vdW": -1.69, "RPBE": -2.18, "range": "0.49 eV, 27% of their mean size (0.08 eV without RPBE)", "signs": "agree"}, "rates": {"about": "By transition-state theory, at kT/h over the highest in free energy of the top and the two sides, with no tunnelling, diffusion or count of equivalent paths. Where two fragments meet, a constant is per site, and is to be multiplied by both coverages. The adsorbate's atoms vibrate harmonically on a rigid slab, with imaginary modes and those under 50 cm⁻¹ raised to that, which understates the entropy of what is loosely bound.", "°C": [200, 300, 400], "forward": {"rev-vdW-DF2_zero_point_change_to_the_top_eV": 0.04, "rev-vdW-DF2_prefactor_over_the_top_at_300_°C_per_s": "8.7e+12", "log10_rate_constant_per_s": {"rev-vdW-DF2": [7.3, 8.3, 9.0], "r²SCAN+rVV10": [7.4, 8.4, 9.1], "optB88-vdW": [8.1, 9.0, 9.6], "RPBE": [9.3, 10.0, 10.5], "range": [2.0, 1.7, 1.5], "range_without_RPBE": [0.8, 0.7, 0.6]}}, "backward": {"rev-vdW-DF2_zero_point_change_to_the_top_eV": -0.12, "rev-vdW-DF2_prefactor_over_the_top_at_300_°C_per_s": "1.7e+11", "log10_rate_constant_per_s": {"rev-vdW-DF2": [-10.9, -7.0, -4.3], "r²SCAN+rVV10": [-11.5, -7.5, -4.7], "optB88-vdW": [-9.9, -6.2, -3.6], "RPBE": [-13.9, -9.5, -6.4], "range": [4.0, 3.3, 2.8], "range_without_RPBE": [1.6, 1.3, 1.1]}}}, "in_rev-vdW-DF2": {"apart": {"Ta(CH3CH(CH2)CH3)I4*": "Ta to 4 Al and 1 Ta; C to 1 Al; I to 1 Al (×2); I to 2 Al", "H*": "H to 2 Al", "TaI4*": "Ta to 4 Al and 1 Ta; I to 2 Al (×2); I to 1 Al (×2)", "CH3CH(CH3)CH3*": "no bond to the slab"}, "along_the_path": {"before": {"eV_against_the_top_on_the_structures_mesh": -0.36, "parting_Ta1–C2_Å": 2.21, "forming_C2–H19_Å": 2.2, "bonded": "Ta to 2 Al; I to 1 Al; I to 2 Al; H to 1 Al"}, "top": {"eV_against_the_top_on_the_structures_mesh": 0.0, "parting_Ta1–C2_Å": 2.44, "forming_C2–H19_Å": 1.5, "bonded": "Ta to 2 Al; I to 1 Al; I to 2 Al; H to 1 Al"}, "after": {"eV_against_the_top_on_the_structures_mesh": -0.63, "parting_Ta1–C2_Å": 4.33, "forming_C2–H19_Å": 1.11, "bonded": "Ta to 2 Al; I to 1 Al; I to 2 Al"}}, "at_the_top": {"bonds_to_the_slab_Å": {"Ta1–Al(s)": [2.76, 2.79], "I17–Al(s)": [2.73], "I18–Al(s)": [2.79, 3.16], "H19–Al(s)": [1.93]}, "own_bonds_Å": {"Ta1–C2": 2.44, "C2–C5": 1.54, "C5–C7": 1.53, "C5–C11": 1.53, "Ta1–I15": 2.83, "Ta1–I16": 2.75, "Ta1–I17": 3.06, "Ta1–I18": 3.0, "Ta1–H19": 1.82}, "bader_charge_e": -1.59, "bader_charges_e": {"Ta1": 1.1, "C2": -0.27, "C5": 0.08, "C7": -0.0, "C11": 0.02, "I15": -0.46, "I16": -0.42, "I17": -0.61, "I18": -0.57}, "work_function_eV": {"clean": 4.01, "with_it": 4.93}, "largest_move_of_a_slab_atom_Å": 0.14, "wavenumbers_cm-1": "752i 14 21 29 39 45 51 59 69 71 78 80 89 101 107 112 118 146 149 166 199 237 260 303 374 402 483 726 791 818 902 917 939 1018 1084 1140 1155 1182 1290 1308 1330 1360 1374 1419 1432 1442 1450 1763 2849 2874 2925 2939 2963 2982 2990 2996 3012", "structure_Å": "Ta1 0.00 0.00 2.37; C2 2.22 0.73 3.05; H3 1.77 1.53 3.66; H4 2.87 1.24 2.31; C5 3.08 -0.17 3.96; H6 2.41 -0.69 4.66; C7 3.88 -1.22 3.19; H8 4.49 -1.83 3.87; H9 4.59 -0.72 2.50; H10 3.24 -1.90 2.61; C11 4.03 0.72 4.78; H12 4.65 0.11 5.45; H13 3.46 1.44 5.39; H14 4.70 1.29 4.11; I15 -0.39 0.22 5.17; I16 0.23 -2.70 2.85; I17 -0.57 2.99 2.69; I18 -2.98 -0.13 2.62; H19 1.76 -0.08 1.89; Al(s) 1.44 -0.81 0.13; Al(s) -1.26 -0.81 0.05; Al(s) -1.30 3.49 0.10; Al(s) -4.00 -0.75 0.09"}}, "run_times": ["a search for a fragment's poses with the learned potential PET-MAD (102 atoms): 929 s on 16 vCPUs (AMD EPYC).", "a search for a step's saddles with the learned potential PET-MAD (103 atoms): 2,087 s on 16 vCPUs (AMD EPYC).", "rev-vdW-DF2 search for a saddle and its ends in our DFT code, with the learned potential PET-MAD choosing the steps, 2 runs (103 atoms): 1,924 to 3,172 s each on 16 vCPUs (AMD EPYC, Intel Xeon).", "rev-vdW-DF2 relaxation of a slab in our DFT code (84 atoms): 35 s on 16 vCPUs (AMD EPYC).", "rev-vdW-DF2 single point on a slab in our DFT code, with a search for lower electronic states, 3 runs (84 to 103 atoms): 17 to 287 s each on 16 vCPUs (AMD EPYC).", "r²SCAN+rVV10 single point on a slab in our DFT code, with a search for lower electronic states, 2 runs (84 to 103 atoms): 101 to 218 s each on 16 vCPUs (AMD EPYC).", "optB88-vdW single point on a slab in our DFT code, with a search for lower electronic states, 2 runs (84 to 103 atoms): 38 to 64 s each on 16 vCPUs (AMD EPYC).", "RPBE single point on a slab in our DFT code, with a search for lower electronic states, 2 runs (84 to 103 atoms): 43 to 48 s each on 16 vCPUs (AMD EPYC).", "searches for saddles and their ends with a learned potential, and not DFT (103 atoms): 18 s on one shared H100.", "rev-vdW-DF2 force constants of an adsorbate by finite differences in our DFT code, 4 runs (103 atoms): 682 to 1,271 s each on 16 vCPUs (AMD EPYC, Intel Xeon)."]}